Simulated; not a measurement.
{"property": "formation energy and charge levels of a defect in a 2D semiconductor or insulator", "host": "monolayer MoS₂ (2H)", "formula": "MoS2", "defect": "vanadium (V) on a site of Mo beside Cl on a site of S", "symbol": "V_Mo–Cl_S", "series": ["Atoms on a site of Mo, beside Cl on a site of S, in monolayer MoS₂, with what is put in changing", "Monolayers with V on the site of a cation beside Cl on the site of an anion, with the host changing"], "method": "Plane-wave PAW DFT in our DFT code, on a free-standing monolayer that repeats only in its plane, with no symmetry and no vibrations. r²SCAN+rVV10 made 71 rough relaxations in a cell of 48 sites at one k-point, from different sites, remade bonds, random moves and net spins, and from the lowest neutral shapes among 120 relaxations in a learned potential. The search had no starts from the learned potential PET-MAD. In 3,051 other cases its starts gave a neutral form over 0.1 eV (4% of a typical gap) below the other first starts' in 1.0%, and such a form of another defect in 2.4%. That test covered only neutral states. r²SCAN+rVV10 relaxed the lowest few at each charge in the main cell of 108 sites at Γ, and HSE06, which has no dispersion here, relaxed the lowest few of those, and each charge's shape at the next. r²SCAN+rVV10 also tried HSE06's lowest. rev-vdW-DF2 relaxed only r²SCAN+rVV10's lowest, or failing that HSE06's. Each of these three functionals has its own lattice, which is held. Forces were brought under 0.025 eV/Å. The charges from −2 to +2 were tried. The screened hybrid is a single point on HSE06's structure. It is r²SCAN with a share of exact exchange that follows the sheet's calculated screening, from 6% at short range to 100% at long range. Spin–orbit coupling is only in the values that name it, which are single points with any moment along the normal. Each listed charge's lowest state in the main cell was tested by our DFT code's search for lower electronic states. A charged cell is corrected to a lone defect by our own form of the dielectric-slab correction (after Komsa and others, Phys. Rev. X 4, 031044), with r²SCAN+rVV10's static polarisabilities and the far atoms' potentials.", "lab_check_and_known_error": "This kind missed its lab check for levels, sites and ionisation energies, and passed it for the type of doping. The levels were measured by tunnelling in Mo and W dichalcogenides on substrates, while these sheets are free, and are themselves uncertain by 0.1 to 0.35 eV. With spin–orbit shifts added, HSE06's one-electron levels missed 21 measured depths by 0.30 eV on average (14% of the gap, against a mark of 10%), mostly by being shallower, and ordered 87% of clearly different pairs rightly. Its charge transition levels missed 12 by 0.29 eV (15%), the screened hybrid's by 0.27 (14%), and both ordered only 55% rightly. HSE06 had the measured type of doping in 24 of 26 cases, and the site, shape or spin in 10 of 14, some of them measured on thicker crystals, and two hosts' ionisation energies missed by 3% on average. Before doubtful measurements were set aside those were 25 of 29, 10 of 15 and, for three hosts, 6%. No formation energy was checked against a measurement. In r²SCAN+rVV10, and mostly in Mo and W dichalcogenides, a cell about twice as large moved formation energies and levels by 0.02 eV on average (under 1% of the mean energy or gap), though a shallow carrier's can move by 0.2. In that functional VASP repeated 49 formation energies to 0.02 eV on average (0.7% of their mean size), and 99 levels to under 0.01 eV (0.3% of the gap). In 59 cases from across this kind, a search with three times the starts found an HSE06 state that was over 0.1 eV lower (4% of a typical gap) at 10 of 195 charges, by up to 0.85 eV, though at none in a Mo or W dichalcogenide.", "definitions": "A defect counts as named while its guests stay near their sites and no other atom leaves its own by most of a bond. Other defects of the same atoms, such as swaps, weren't searched in full. Charge transition levels are thermodynamic, between the lowest shapes and spins found at each charge, and include the weakly screened energy of charging a sheet in vacuum. Of the band gaps, only the screened hybrid's and G₀W₀'s have that energy too, so a level just beyond another method's edge (a negative depth) can be inside a free sheet's gap. The screened hybrid's depths can be a few tenths of an eV too large, as its gap is mostly wider than G₀W₀'s and lacks spin–orbit coupling. A substrate or a dielectric would narrow the gap, and make donors and acceptors shallower. A carrier spreads over the cell if its mean weight on the outer half of the atoms is over 60% of that on all. A charge that is only such a carrier isn't counted, and a method that doesn't hold a charge has no value for its levels. A defect that is positive at mid-gap acts as a donor, and one that is negative as an acceptor, while a neutral one may still be a deep trap. There two charges are given where a level lies within 0.1 eV, and a neutral defect's spread carrier counts as given up. The screening length is 2π times the in-plane polarisability. One-electron levels are Kohn–Sham eigenvalues above that method's valence band, aligned by the far atoms with no charge correction. They're among the ten bands on either side of the last filled one, less those that spread over the cell. Without spin or spin–orbit coupling each holds two electrons. HSE06's solid reservoirs have r²SCAN+rVV10's cells, which are scaled to its own minimum unless they hold layers, chains or molecules. In a limit that is rich in one of the host's elements, the monolayer sets the other's, and no further compound is considered. A method in which the monolayer is unstable against its elements has no such limits. Heights count from the bent sheet, and nearest atoms are in Å from the defect's middle, with z along the normal. Moments are Hirshfeld's. A small v is a vacancy.", "notes": ["HSE06 suits metals poorly, so its formation energies that rest on metallic vanadium are less sure, though the levels don't rest on that. In HSE06, r²SCAN+rVV10 and rev-vdW-DF2 that metal has a cohesion of about 3.5, 4.9 and 5.6 eV an atom.", "At the charge +2, HSE06 didn't hold a further hole at the defect.", "At the charge -2, HSE06 didn't hold a further electron at the defect."], "host_values": {"lattice_constants_Å": {"HSE06": [3.15], "r²SCAN+rVV10": [3.172], "rev-vdW-DF2": [3.17]}, "bonds_in_HSE06_Å": {"Mo–S": [2.39]}, "band_gap_eV": {"HSE06": 2.22, "screened hybrid": 2.75, "r²SCAN+rVV10": 1.77, "rev-vdW-DF2": 1.73, "r²SCAN+rVV10 with spin–orbit coupling": 1.73, "G₀W₀ from r²SCAN, on HSE06's structure": 2.49}, "valence_band_from_the_vacuum_eV": {"HSE06": -6.38, "screened hybrid": -6.66, "r²SCAN+rVV10": -6.16, "rev-vdW-DF2": -6.16, "r²SCAN+rVV10 with spin–orbit coupling": -6.12}, "static_screening_length_in_r²SCAN+rVV10_Å": 42.2, "formation_energy_eV_per_formula_unit": {"HSE06": -2.92, "r²SCAN+rVV10": -2.78, "rev-vdW-DF2": -2.68}}, "formation_energy_when_neutral_eV": {"from non-magnetic bcc V, Cl₂ gas, bcc Mo and α-S": {"HSE06": -0.2, "r²SCAN+rVV10": -0.48, "rev-vdW-DF2": -0.31}, "on the two limits": "They are lower bounds, since a guest's own compounds with the host's elements may form first, which can raise them by several eV.", "Mo-rich, with V from non-magnetic bcc V and Cl from Cl₂ gas": {"HSE06": -1.66, "r²SCAN+rVV10": -1.86, "rev-vdW-DF2": -1.65}, "S-rich, with V from non-magnetic bcc V and Cl from Cl₂ gas": {"HSE06": -3.12, "r²SCAN+rVV10": -3.25, "rev-vdW-DF2": -2.99}}, "energy_to_part_it_into_its_two_neutral_defects_eV": {"HSE06": 1.79, "r²SCAN+rVV10": 1.69, "rev-vdW-DF2": 1.76}, "charge_with_the_Fermi_level_at_mid_gap": {"HSE06": "0", "screened hybrid": "0", "r²SCAN+rVV10": "0", "rev-vdW-DF2": "0"}, "charges_stable_within_the_gap": {"HSE06": [0, -1], "screened hybrid": [1, 0, -1]}, "charge_transition_levels": [{"transition": "(+1/0)", "from_the_vacuum_eV": {"HSE06": -6.49, "screened hybrid": -6.49, "r²SCAN+rVV10": -6.42, "rev-vdW-DF2": -6.45, "r²SCAN+rVV10 with spin–orbit coupling": -6.41}, "above_the_valence_band_eV": {"HSE06": -0.11, "screened hybrid": 0.16, "r²SCAN+rVV10": -0.26, "rev-vdW-DF2": -0.29, "r²SCAN+rVV10 with spin–orbit coupling": -0.28}, "below_the_conduction_band_eV": {"HSE06": 2.33, "screened hybrid": 2.59, "r²SCAN+rVV10": 2.03, "rev-vdW-DF2": 2.02, "r²SCAN+rVV10 with spin–orbit coupling": 2.01}}, {"transition": "(0/-1)", "from_the_vacuum_eV": {"HSE06": -4.4, "screened hybrid": -4.24, "r²SCAN+rVV10": -4.2, "rev-vdW-DF2": -4.13, "r²SCAN+rVV10 with spin–orbit coupling": -4.2}, "above_the_valence_band_eV": {"HSE06": 1.97, "screened hybrid": 2.42, "r²SCAN+rVV10": 1.96, "rev-vdW-DF2": 2.03, "r²SCAN+rVV10 with spin–orbit coupling": 1.93}, "below_the_conduction_band_eV": {"HSE06": 0.25, "screened hybrid": 0.33, "r²SCAN+rVV10": -0.2, "rev-vdW-DF2": -0.3, "r²SCAN+rVV10 with spin–orbit coupling": -0.2}}], "agreement_of_the_methods": "HSE06, r²SCAN+rVV10 and rev-vdW-DF2 agree on the sign of the formation energy from the elements, and span 0.28 eV, or 58% of the largest. HSE06, screened hybrid, r²SCAN+rVV10 and rev-vdW-DF2 agree on its charge at mid-gap. From the vacuum, the 4 functionals' (+1/0) levels span 0.07 eV, or 3% of HSE06's gap. From the vacuum, the 4 functionals' (0/-1) levels span 0.27 eV, or 12% of HSE06's gap.", "states": [{"charge": 1, "method": "HSE06", "net_spin_μB": 1, "structure": "One V lies on a site of Mo, with 5 S at 2.31 and 2.34 (×4) Å, 1 Cl at 2.41 Å and 6 Mo at 3.15 (×2), 3.17 (×2) and 3.19 (×2) Å. One Cl lies 0.06 Å outwards from a site of S, with 1 V at 2.41 Å and 2 Mo at 2.45 Å. The two sites are 2.39 Å apart. The V and the Cl are 2.42 Å apart.", "largest_moments_μB": ["V 0.76", "Mo 0.20", "Mo 0.20", "Mo -0.07", "Mo -0.07"], "Bader_charges_e": ["V +1.47", "Cl -0.53"], "one_electron_levels_in_the_gap_eV": {"HSE06": ["1.75: up, empty, 49% on Mo, 29% on V, 22% on S", "2.19: up, empty, 40% on Mo, 29% on V, 27% on S", "0.53: down, empty, 53% on Mo, 33% on S, 13% on V"], "r²SCAN+rVV10 with spin–orbit coupling": ["0.09: empty", "1.51: empty"]}, "charge_correction_eV": 0.75, "nearest_atoms": ["V 0.00 -0.90 0.02", "Cl 0.00 0.90 1.64", "S 0.00 0.89 -1.45", "S 1.54 -1.80 -1.49", "S -1.54 -1.80 -1.49", "S 1.56 -1.82 1.52", "S -1.56 -1.82 1.52", "Mo -1.60 1.83 0.04", "Mo 1.60 1.83 0.04", "Mo 3.15 -0.89 0.01", "Mo -3.15 -0.89 0.01", "S -1.59 3.66 1.57", "S 1.59 3.66 1.57", "S 3.18 0.92 1.57", "S -3.18 0.92 1.57", "Mo 1.61 -3.65 0.01", "Mo -1.61 -3.65 0.01"]}, {"charge": 0, "method": "HSE06", "net_spin_μB": 0, "structure": "One V lies on a site of Mo, with 5 S at 2.32 Å, 1 Cl at 2.42 Å and 6 Mo at 3.12 (×2), 3.14 (×2) and 3.20 (×2) Å. One Cl lies 0.05 Å outwards from a site of S, with 1 V at 2.42 Å and 2 Mo at 2.44 Å. The two sites are 2.39 Å apart. The V and the Cl are 2.42 Å apart.", "Bader_charges_e": ["V +1.46", "Cl -0.54"], "one_electron_levels_in_the_gap_eV": {"HSE06": [], "r²SCAN+rVV10 with spin–orbit coupling": []}, "nearest_atoms": ["V 0.00 -0.91 0.02", "Cl 0.00 0.91 1.62", "S 0.00 0.89 -1.45", "S 1.52 -1.76 -1.50", "S -1.52 -1.76 -1.50", "S 1.54 -1.78 1.53", "S -1.54 -1.78 1.53", "Mo -1.60 1.86 0.04", "Mo 1.60 1.86 0.03", "Mo 1.57 -3.60 0.01", "Mo -1.57 -3.60 0.01", "Mo 3.14 -0.86 0.01", "Mo -3.14 -0.86 0.01", "S -1.58 3.69 1.57", "S 1.58 3.69 1.57", "S 3.17 0.95 1.57", "S -3.17 0.95 1.57"]}, {"charge": -1, "method": "HSE06", "net_spin_μB": 1, "structure": "One V lies 0.11 Å along the normal and 0.12 Å sideways from a site of Mo, with 5 S at 2.30 (×2), 2.32 and 2.35 (×2) Å, 1 Cl at 2.76 Å and 6 Mo at 3.07 (×2), 3.17 (×2) and 3.28 (×2) Å. One Cl lies 0.18 Å outwards and 0.11 Å sideways from a site of S, with 2 Mo at 2.47 Å and 1 V at 2.76 Å. The two sites are 2.39 Å apart. The V and the Cl are 2.76 Å apart.", "largest_moments_μB": ["V 1.10"], "Bader_charges_e": ["V +1.47", "Cl -0.56"], "one_electron_levels_in_the_gap_eV": {"HSE06": ["0.14: up, filled, 51% on Mo, 33% on S, 16% on V", "0.22: up, filled, 62% on Mo, 28% on S, 9% on V", "0.74: up, filled, 36% on V, 32% on Mo, 22% on S, 9% on Cl", "0.28: down, filled, 62% on Mo, 31% on S, 7% on V", "0.37: down, filled, 52% on Mo, 35% on S, 12% on V"], "r²SCAN+rVV10 with spin–orbit coupling": ["0.07: filled", "0.17 (×2): filled", "0.23: filled", "0.36: filled", "1.32: filled"]}, "charge_correction_eV": 0.76, "nearest_atoms": ["V 0.00 -1.02 -0.10", "Cl 0.00 1.02 1.76", "S 0.00 0.86 -1.43", "S 1.60 -1.82 -1.57", "S -1.60 -1.82 -1.57", "S -1.53 -1.81 1.49", "S 1.53 -1.81 1.49", "Mo 1.60 1.84 0.07", "Mo -1.60 1.84 0.07", "Mo 1.59 -3.64 -0.03", "Mo -1.59 -3.64 -0.03", "S -1.59 3.67 1.59", "S 1.59 3.67 1.59", "Mo 3.17 -0.89 0.01", "Mo -3.17 -0.89 0.01", "S 3.18 0.90 1.58", "S -3.18 0.90 1.58"]}], "run_times": ["r²SCAN+rVV10 single point in our DFT code (48 atoms): 16 s on 4 vCPUs (AMD EPYC).", "r²SCAN+rVV10 rough relaxations of the search, up to eight in turn, in our DFT code, 17 runs (48 atoms): 51 to 1,470 s each on 4 vCPUs (AMD EPYC 9755).", "relaxations with a learned potential, and not DFT (48 atoms): 3 s on one shared H100.", "r²SCAN+rVV10 single point in our DFT code, 5 runs (108 atoms): 25 to 118 s each on 16 vCPUs (AMD EPYC, AMD EPYC 9755, Intel Xeon 6975P-C).", "r²SCAN+rVV10 relaxation in our DFT code, 8 runs (108 atoms): 73 to 250 s each on 16 vCPUs (AMD EPYC 9755, Intel Xeon 6975P-C).", "HSE06 single point in our DFT code (108 atoms): 13 s on one H200.", "HSE06 relaxation in our DFT code, 7 runs (108 atoms): 11 to 36 s each on one H100.", "HSE06 search for a lower electronic state in our DFT code, 3 runs (108 atoms): 38 to 55 s each on one H100.", "r²SCAN+rVV10 search for a lower electronic state in our DFT code, 3 runs (108 atoms): 328 to 439 s each on 16 vCPUs (AMD EPYC 9755, Intel Xeon 6975P-C).", "screened hybrid single point in our DFT code (108 atoms): 22 s on one H200.", "screened hybrid single point with a search for a lower electronic state in our DFT code, 3 runs (108 atoms): 34 to 76 s each on one H100.", "rev-vdW-DF2 single point in our DFT code (108 atoms): 21 s on 16 vCPUs (AMD EPYC).", "rev-vdW-DF2 relaxation with a search for a lower electronic state in our DFT code, 3 runs (108 atoms): 82 to 201 s each on 16 vCPUs (AMD EPYC 9755, Intel Xeon 6975P-C).", "r²SCAN+rVV10 spin–orbit single point in our DFT code (108 atoms): 10 s on one H200.", "r²SCAN+rVV10 spin–orbit single point with a search for a lower electronic state in our DFT code, 3 runs (108 atoms): 16 to 39 s each on one H100."]}